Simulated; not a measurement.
{"formula": "Sr5In4", "space_group": "C2/m", "property": "plasma frequency and Fermi velocity", "method": {"name": "r²SCAN", "program": "The DFT code and BoltzTraP2 26.3.1", "known_error": "In our tests on 28 metals, its plasma frequencies missed the measured ones by 13% in the median and were mostly too high, most of all in the magnets Fe and FeSn, at 1.7 and 2.6 times the measured."}, "notes": ["BoltzTraP2 interpolated the bands from 1320 irreducible k-points. The sums over the Fermi surface are at 300 K, without spin–orbit coupling. The plasma frequency is Drude's, unscreened. All electrons are taken to have one mean free path λ, which isn't calculated. Correlations that make electrons heavier are left out."], "structure": {"cell": {"a": 11.989, "b": 5.211, "c": 11.819, "beta": 113.89}, "sites": [["Sr", "2a", 0, 0, 0], ["Sr", "4i", 0.1036, 0, 0.3981], ["Sr", "4i", 0.2493, 0, 0.8284], ["In", "4i", 0.3884, 0, 0.3819], ["In", "4i", 0.4435, 0, 0.1649]], "relaxed_in": "r²SCAN", "starting_structure": "a calculated one from the Alexandria database"}, "values": {"plasma_frequency_eV": 2.18, "rms_fermi_velocity_1e5_m_per_s": 3.09, "resistivity_times_mean_free_path_1e-16_ohm_m2": 34.6, "lowest_plasma_frequency_eV": 1.56, "highest_plasma_frequency_eV": 2.79, "resistivity_times_mean_free_path_along_best_axis_1e-16_ohm_m2": 21.7, "resistivity_times_mean_free_path_along_worst_axis_1e-16_ohm_m2": 63.6}, "ground_state": {"method": "r²SCAN", "program": "dft", "energy_above_hull_meV_per_atom": 35, "magnetic_order": "none"}, "notes_on_the_results": {"notes": ["The plasma frequency is 2.79 eV along b, 2.01 at 10° from the normal to the ab plane and 1.56 at 10° from a, with a root mean square of 2.18. On their own k-mesh, these sums have 0.72 states per eV and atom at the Fermi level.", "The resistivity times λ is 21.7 × 10⁻¹⁶ Ω m² along b, 40.1 at 8° from the normal to the ab plane and 63.6 at 8° from a, with a harmonic mean of 34.6."]}, "run_times": {"this_property": ["r²SCAN single point with band energies, 7 runs (9 atoms, 128 k-points): from 12 s (bands at 69 k-points) to 39 s (bands at 1,320 k-points) on 16 vCPUs (AMD EPYC), summing to 2.4 min.", "BoltzTraP2, band interpolation and Boltzmann transport, 4 runs (9 atoms, 7 bands): from 2 s (69 irreducible k-points) to 6 s (1,320 irreducible k-points) on 4 vCPUs (AMD EPYC), summing to 14 s.", "Together these used 40 vCPU-minutes."]}}